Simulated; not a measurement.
{"formula": "FeSbO2F2", "space_group": "C2/c", "property": "effective masses", "method": {"name": "r²SCAN+U without spin–orbit coupling or phonons, as the bare bands' conductivity masses, averaged over each edge's carriers at 300 K", "program": "The DFT code and BoltzTraP2 26.3.1", "known_error": "We have no test on magnets or on bands as narrow as its electrons', whose masses depend strongly on the functional and the U, and whose real carriers often hop as small polarons."}, "notes": ["A carrier's mass is the harmonic mean over directions.", "The distance to the next band is the least at one k-point, among the states within 0.1 eV of the edge.", "The moments are held in their order, which a real crystal may have lost at 300 K. Another order, even of nearly the same energy, can halve or double a heavy mass.", "These masses can depend strongly on the U, and with the same U two codes differed by a quarter in one of our tests. Real carriers in such a crystal may hop as small polarons, which are left out.", "The remaining notes are on the crystal's structure and ground state.", "In our tests on oxides, the gap in r²SCAN with a U missed measured ones by 0.5 eV on average, and was about as often too wide as too narrow.", "r²SCAN+U can choose the wrong magnetic order, or give one to a crystal that really has none."], "structure": {"cell": {"a": 11.917, "b": 4.989, "c": 5.512, "beta": 103.85}, "sites": [["Fe", "4c", 0.25, 0.25, 0], ["Sb", "4e", 0, 0.1836, 0.25], ["O", "8f", 0.0979, 0.0886, 0.9705], ["F", "8f", 0.1975, 0.4507, 0.6809]], "relaxed_in": "r²SCAN+U (U = 2.5 eV on Fe)", "starting_structure": "a measured one from the Crystallography Open Database"}, "values": {"electron_mass_mₑ": 6.7, "electron_masses_by_direction_mₑ": {"at 10° from a": 2.8, "at 10° from the normal to the ab plane": 17, "along b": 33}, "electron_density_of_states_mass_mₑ": 7.4, "effective_density_of_conduction_states_at_300_K_per_cm3": 5.1e+20, "distance_to_the_next_conduction_band_of_its_spin_eV": 0.0, "hole_mass_mₑ": 1.8, "hole_masses_by_direction_mₑ": {"at 24° from c": 0.87, "at 24° from the normal to the bc plane": 2.2, "along b": 21}, "hole_density_of_states_mass_mₑ": 3.7, "effective_density_of_valence_states_at_300_K_per_cm3": 1.8e+20, "distance_to_the_next_valence_band_of_its_spin_eV": 0.1}, "ground_state": {"method": "r²SCAN+U", "program": "dft", "energy_above_hull_meV_per_atom": 0, "magnetic_order": "antiferromagnetic"}, "notes_on_the_results": {"notes": ["The magnetic cell is twice as large as the crystal's primitive cell. That folds the bands, so the next band can be the same one, brought from another wavevector."]}, "run_times": {"this_property": ["r²SCAN+U single point with band energies, 7 runs (24 atoms, 140 k-points, spin-polarised): from 34 s (bands at 56 k-points) to 3.2 min (bands at 320 k-points) on 16 vCPUs, summing to 13 min.", "BoltzTraP2, band interpolation and Boltzmann transport (24 atoms, 16 bands, 587 irreducible k-points): 27 s on 4 vCPUs (Intel Xeon).", "Together these used 3.5 vCPU-hours."]}}